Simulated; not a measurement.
{"formula": "PbMgMnCl6", "space_group": "P-31c", "property": "band gap", "method": {"name": "HSE06, without phonons or spin–orbit coupling, but for the values that name the coupling", "program": "dft", "known_error": "In our tests on 44 magnetic insulators of 3d metals, HSE06 missed the measured gap, mostly an edge of absorption, by 0.7 eV on average, and was usually too wide."}, "notes": ["HSE06's band edges were sought on its k-mesh, at points where the ground state's bands lie at or near their edges, and where its own levels pointed to a narrower gap. So a place that symmetry doesn't fix is usually taken from those bands, and is only rough.", "Excitations within a partly filled d shell can absorb light far below this gap.", "That is with the moments along c, and is only an estimate, since a magnet's band edges may be other states in the two methods.", "Coordinates of k are in the reciprocal axes of the conventional cell.", "The remaining notes are on the crystal's structure and ground state.", "r²SCAN+U+rVV10 can choose the wrong magnetic order, or give one to a crystal that really has none."], "values": {"band_gap_eV": 4.71, "gap_type": "direct", "valence_top_at": "near k = (0.33, 0.33, 0.42)", "conduction_bottom_at": "near k = (0.33, 0.33, 0.42)", "least_direct_gap_eV": 4.71, "band_gap_with_spin_orbit_eV": 3.77, "sizes_of_the_largest_moments_within_atomic_spheres_μB": {"Mn": 4.49}}, "structure": {"cell": {"a": 6.505, "c": 12.313}, "sites": [["Pb", "2b", 0, 0, 0], ["Mg", "2c", "1/3", "2/3", 0.25], ["Mn", "2d", "2/3", "1/3", 0.25], ["Cl", "12i", 0.0039, 0.3666, 0.1345]], "relaxed_in": "r²SCAN+U+rVV10 (U = 1.7 eV on Mn)", "starting_structure": "a calculated one from the Alexandria database"}, "ground_state": {"method": "r²SCAN+U+rVV10", "program": "dft", "energy_above_hull_meV_per_atom": 21, "band_gap_eV": 4.06, "band_gap_with_spin_orbit_eV": 3.12, "magnetic_order": "antiferromagnetic"}, "notes_on_the_results": {"notes": ["The gap with spin–orbit coupling is HSE06's, less the 0.94 eV that the coupling takes from the gap in r²SCAN+U+rVV10 on this structure."]}, "run_times": {"this_property": ["HSE06 single point with band energies (18 atoms, 18 k-points, bands at 4 k-points, spin-polarised): 3.4 min on 16 vCPUs (Intel Xeon)."]}}